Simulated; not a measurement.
{"formula": "Cs3NpO4(OH)2·3H2O", "space_group": "C2/c", "property": "surface energy and band edges", "of": {"face": "(0 0 1)", "terminations": ["Cs (out of CsO), with OH at 0.40 Å and O at 1.06 Å beneath it as cut", "H, with O (out of CsO) at 0.71 Å and OH at 1.10 Å beneath it as cut"]}, "method": {"name": "r²SCAN on a slab", "program": "dft"}, "notes": ["The cut isn't flat, but goes round some atoms.", "The slab's two sides differ, so its energy and stress are their means, and any pair of numbers is in the order of the terminations.", "The slab is bare and stoichiometric. A learned potential (PET-OMat) chose its cut.", "The values leave out spin–orbit coupling.", "The remaining notes are on the crystal's structure and ground state.", "Where empty 5f levels set the gap, that in r²SCAN can be far narrower than a hybrid functional's, and we haven't tested it against measurement.", "With spin–orbit coupling a gap in r²SCAN is usually too narrow, so it needn't be nearer the real one than the gap without."], "caution": "Some of these results are doubtful; see the notes after them.", "values": {"mean_surface_energy_J_per_m2": null, "ionisation_energy_eV": null, "electron_affinity_eV": null}, "structure": {"cell": {"a": 12.582, "b": 11.5, "c": 8.035, "beta": 92.24}, "sites": [["Cs", "4e", 0, 0.0633, 0.25], ["Cs", "8f", 0.1993, 0.4089, 0.4539], ["Np", "4c", 0.25, 0.25, 0], ["O", "4e", 0, 0.5193, 0.25], ["O", "8f", 0.0715, 0.1839, 0.5817], ["O", "8f", 0.0784, 0.3436, 0.9929], ["O", "8f", 0.186, 0.1238, 0.8817], ["O", "8f", 0.2215, 0.1797, 0.2037], ["H", "8f", 0.0139, 0.2424, 0.5647], ["H", "8f", 0.0303, 0.4275, 0.838], ["H", "8f", 0.0592, 0.385, 0.0921], ["H", "8f", 0.097, 0.186, 0.6975]], "relaxed_in": "r²SCAN", "starting_structure": "a calculated one from the Materials Project", "slab": {"atoms": 126, "thickness_A": 24.1, "surface_cell": {"a": 8.52, "b": 8.52, "gamma": 95.1}}}, "ground_state": {"method": "r²SCAN", "program": "dft", "energy_above_hull_meV_per_atom": 0, "magnetic_order": "none"}, "notes_on_the_results": {"notes": ["As cut, the slab has an electric field inside, from a polar cut or from charge that passes between its sides, and it wasn't relaxed. Another termination of this face needn't have one. Such a field tilts a slab's levels, and makes its energy depend on its thickness. So its figures are unreliable, and none is given as a value.", "The cut breaks 15.2 Cs–O (3.06 to 3.33 Å) bonds per nm², besides 1.4 Cs–O (3.62 Å) contacts and 5.5 H···O (1.67 to 2.15 Å) hydrogen bonds, for the two new faces together."], "on_the_method": {"known_error": "None applies, since it gives no value."}}, "run_times": {"this_property": ["The learned potential PET-OMat, first guess at the structure, which DFT may not use (42 atoms): 16 s on 4 vCPUs (AMD EPYC).", "The learned potential PET-OMat, screening and relaxations of candidate slabs, 6 runs: from 2.5 min (at most 128 atoms, 1 face) to 18 min (at most 128 atoms, 13 faces) on 16 vCPUs, summing to 41 min.", "r²SCAN relaxation in a fixed cell, 8 runs (4 k-points, cell with vacuum): from 5.2 min (84 atoms, 9 steps) to 13 min (126 atoms, 8 steps) on 16 vCPUs (AMD EPYC), summing to 76 min.", "r²SCAN single point, 24 runs: from 8 s (42 atoms, 3×3×3 k-mesh) to 80 min (126 atoms, 49 k-points, cell with vacuum) on 16 vCPUs (AMD EPYC), summing to 4.0 h.", "r²SCAN single point (126 atoms, 9 k-points, cell with vacuum): 4.3 min on 32 vCPUs (Intel Xeon).", "r²SCAN single point with band energies, 5 runs: from 12 s (42 atoms, 18 k-points, bands at 1 k-point) to 7.3 min (126 atoms, 6 k-points, bands at 17 k-points, cell with vacuum) on 16 vCPUs (AMD EPYC), summing to 23 min.", "r²SCAN single point with band energies (42 atoms, 16 k-points, bands at 1 k-point): 36 s on 4 vCPUs (AMD EPYC).", "HSE06 single point, 4 runs: from 1.8 min (42 atoms, 16 k-points) to 40 min (84 atoms, 4 k-points, cell with vacuum) on 32 vCPUs (AMD EPYC), summing to 99 min.", "HSE06 single point (84 atoms, 4 k-points, cell with vacuum): 51 min on 16 vCPUs (AMD EPYC).", "Together these used 170 vCPU-hours.", "These runs were for 7 cuts of its faces together."]}}